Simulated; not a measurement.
{"formula": "Ca2Mo3O8", "space_group": "P6_3mc", "property": "lattice thermal conductivity", "of": {"temperature_K": 300}, "method": {"name": "the phonons' Boltzmann equation with three-phonon, four-phonon and isotope scattering but none by spins, and wave-like tunnelling between branches, on forces from r²SCAN+U", "program": "The DFT code, phono3py 4.13 and FourPhonon 1.3, with our own scripts for the force constants", "known_error": "In our test of r²SCAN near 300 K on 44 crystals that are bonded in three dimensions, it lay typically 13% above single crystals' measured values and 50% above polycrystals', and one in ten was off by a factor of 2. None of those was a metal or a magnet, or held hydrogen."}, "notes": ["The crystal is taken as perfectly ordered, and any mixing of its elements on one kind of site, as in a solid solution, would usually lower the conductivity, and greatly if their masses differ widely.", "The conductivity is a mean over directions, for the perfect lattice as it is at 0 K, whether or not that survives to this temperature.", "The force constants were fitted to the forces in 28 randomly displaced supercells, with Born charges found by perturbation theory with PBEsol+U, on the crystal as relaxed in that, with a U of 4.38 eV on Mo.", "The strongest bonds set the cubic forces' share, which says little of a loosely held atom.", "The carriers' medians are weighted by the heat that each mode carries, and that of the free path needn't be the product of the other two. These medians follow whichever modes still carry the heat, so more scattering can raise them.", "Branches are counted from the lowest at each wavevector.", "The phonons' mesh has 245 wavevectors, and a listed mode's share of the heat is that of all its equivalent wavevectors together. The modes nearest Γ also stand for the longer waves that the mesh misses, so their shares, and those of the lowest frequencies, depend on the mesh.", "Tunnelling between branches is in the conductivity, and is left out of the shares of the heat and of the medians.", "The heat capacity and the diffusivity too are the vibrations' alone.", "Wavevectors q are in the reciprocal axes of the conventional cell.", "The remaining notes are on the crystal's structure and ground state.", "The gap in r²SCAN+U may be too narrow, but a U on Mo or W can also open a gap in a crystal that is really a metal.", "r²SCAN+U can choose the wrong magnetic order, or give one to a crystal that really has none."], "caution": "Some of these results are doubtful; see the notes after them.", "structure": {"cell": {"a": 6.361, "c": 10.209}, "sites": [["Ca", "2b", "1/3", "2/3", 0], ["Ca", "2b", "1/3", "2/3", 0.3851], ["Mo", "6c", 0.1645, 0.8355, 0.6684], ["O", "2a", 0, 0, 0.0657], ["O", "2b", "1/3", "2/3", 0.7774], ["O", "6c", 0.1623, 0.8377, 0.2522], ["O", "6c", 0.4732, 0.5268, 0.5577]], "relaxed_in": "r²SCAN+U (U = 2.7 eV on Mo)", "starting_structure": "a calculated one from the Alexandria database"}, "values": {"conductivity_W_per_m_K": 6.7, "conductivity_by_axis_W_per_m_K": {"a": 7.5, "b": 7.5, "c": 5.0}, "isotopically_pure_conductivity_W_per_m_K": 6.8, "conductivity_in_100_nm_grains_W_per_m_K": 4.3, "conductivity_by_axis_within_one_100_nm_grain_W_per_m_K": {"a": 5.0, "b": 5.0, "c": 2.9}, "frequency_below_which_heat_is_carried_in_100_nm_grains_cm-1": {"50%": 73, "90%": 218}, "percent_of_heat_by_the_lowest_three_branches_in_100_nm_grains": 51, "lattice_thermal_diffusivity_mm2_per_s": 2.9, "isochoric_heat_capacity_MJ_per_m3_K": 2.31, "heat_carriers": {"median_free_path_nm": 48, "median_speed_km_per_s": 2.7, "median_lifetime_ps": 15, "percent_of_heat_capacity_that_carries_half_the_heat": 0.81}, "frequency_below_which_heat_is_carried_cm-1": {"50%": 60, "90%": 174}, "percent_of_heat_by_frequency_cm-1": {"0 to 25": 8, "25 to 50": 25, "50 to 75": 34, "75 to 100": 13, "100 to 125": 7, "125 to 150": 2, "150 to 175": 2, "175 to 200": 2, "200 to 225": 2, "225 to 250": 1, "over 250": 5}, "percent_of_heat_by_branch": {"1": 21, "2": 20, "3": 25, "4": 6, "5": 9, "6": 2, "7 to 78": 17}, "modes_that_carry_the_most_heat": [{"branch": 3, "at": "q = (1/7, 0, 0)", "equivalent_wavevectors": 6, "frequency_cm-1": 59, "speed_km_per_s": 6.7, "lifetime_ps": 25, "percent_of_heat": 9.9}, {"branch": 3, "at": "q = (1/7, 0, 1/5)", "equivalent_wavevectors": 12, "frequency_cm-1": 67, "speed_km_per_s": 6.2, "lifetime_ps": 16, "percent_of_heat": 8.7}, {"branch": 1, "at": "q = (1/7, 0, 1/5)", "equivalent_wavevectors": 12, "frequency_cm-1": 30, "speed_km_per_s": 2.8, "lifetime_ps": 41, "percent_of_heat": 4.4}, {"branch": 2, "at": "q = (1/7, 0, 1/5)", "equivalent_wavevectors": 12, "frequency_cm-1": 31, "speed_km_per_s": 2.8, "lifetime_ps": 36, "percent_of_heat": 4.2}, {"branch": 1, "at": "q = (1/7, 0, 0)", "equivalent_wavevectors": 6, "frequency_cm-1": 21, "speed_km_per_s": 2.5, "lifetime_ps": 69, "percent_of_heat": 3.9}, {"branch": 2, "at": "q = (1/7, 0, 0)", "equivalent_wavevectors": 6, "frequency_cm-1": 26, "speed_km_per_s": 2.9, "lifetime_ps": 42, "percent_of_heat": 3.1}, {"branch": 3, "at": "q = (0, 0, 1/5)", "equivalent_wavevectors": 2, "frequency_cm-1": 34, "speed_km_per_s": 5.0, "lifetime_ps": 49, "percent_of_heat": 2.8}, {"branch": 2, "at": "q = (0, 0, 1/5)", "equivalent_wavevectors": 2, "frequency_cm-1": 17, "speed_km_per_s": 2.6, "lifetime_ps": 130, "percent_of_heat": 2.1}], "heat_capacity_weighted_anharmonic_linewidth_percent_of_frequency": 1.6, "cubic_forces_at_classical_thermal_displacements_percent_of_harmonic": 16, "four_phonon_percent_of_heat_carrying_phonons_scattering": 6, "tunnelling_percent_of_conductivity": 7}, "ground_state": {"method": "r²SCAN+U", "program": "dft", "energy_above_hull_meV_per_atom": 84, "magnetic_order": "antiferromagnetic"}, "notes_on_the_results": {"notes": ["Those differ slightly, which adds to the error of any difference between the runs, and can by itself fail a check.", "The forces are those of the antiferromagnetic state that was calculated, at 0 K. Its spins or orbitals then have less symmetry than the crystal, so the fit averages the force constants over their domains, and misses the harmonic forces by 0.5%. Heat that the spins carry is left out, and so is their scattering of phonons. That scattering would lower the lattice's part, above all where the spins are disordered. In our test at 300 K, MnF₂, MnO and MnTe, and NiO and Fe₂O₃ with a U, came out at 0.7 to 1.4 times their measured conductivities, but Cr₂O₃ at 3.4 times.", "The conductivity would be 6% higher without four-phonon scattering, and unchanged in the relaxation-time approximation.", "Our own correction for the longest sound waves, which phono3py's mesh samples poorly, gives 16% of the conductivity.", "The grains' walls are taken to scatter every phonon. The conductivity in grains includes 0.45 W/(m K) of tunnelling, which was calculated again with the walls' scattering added to the modes' widths. The values by axis within one grain include tunnelling.", "Tunnelling isn't calculated again for the mean values without four-phonon scattering and with one isotope of each element, but is held at 0.45 W/(m K).", "By the fitted force constants, the lowest optical mode at Γ is 65 cm⁻¹, moving the atoms mostly perpendicular to c, with 73% of its kinetic energy on Mo and 22% on O; and the lowest mode of the waves that double the cell, at A, is 42 cm⁻¹, moving the atoms mostly perpendicular to c, with 63% of its kinetic energy on Mo, 24% on O and 13% on Ca. A mode can be low because its atoms are heavy, so these shares needn't show which atom is held most loosely.", "A separate calculation of its harmonic spectrum, by frozen waves, found no imaginary mode at its own wavevectors.", "The remaining notes are on the crystal's structure and ground state.", "Another structure of this formula, one from the Materials Project in space group P-1, lies 36 meV per atom below the crystal.", "In its magnetic order, a distortion strains the crystal by up to 0.5% and shifts atoms by up to 0.03 Å, which is averaged out in the structure that is given.", "A U works against bonds between atoms of Mo or W, and favours moments in their place. In this crystal, atoms of Mo or W have moments, and their polyhedra share edges or faces. Not all such neighbours really bond. But if these do, their moments, their couplings and the gap may be false, and a form with shorter bonds may be more stable. An oxide may also seem much more stable than it is: of 36 with such moments, the U lowered the energy above the hull in 28, and by over 100 meV per atom in 11."]}, "run_times": {"this_property": ["Drawing of randomly displaced supercells: 3 s on 4 vCPUs (AMD EPYC).", "r²SCAN+U single point, 31 runs (spin-polarised): from 1.9 min (156 atoms, 4 k-points) to 21 min (260 atoms, 6 k-points) on 16 vCPUs (AMD EPYC), summing to 3.3 h.", "r²SCAN+U single point (260 atoms, 2 k-points, spin-polarised): 1.8 h on 16 vCPUs (AMD EPYC).", "PBEsol+U single point, 2 runs (52 atoms, 16 k-points, spin-polarised): 34 to 73 s each on 4 vCPUs (AMD EPYC).", "PBEsol+U single point (52 atoms, 60 k-points, spin-polarised): 35 s on 16 vCPUs (AMD EPYC).", "PBEsol+U search for the lowest filling of the orbitals (52 atoms, 4 k-points, spin-polarised, light settings): 1.7 min on 16 vCPUs (AMD EPYC).", "PBEsol+U relaxation (52 atoms, 16 k-points, spin-polarised, 7 steps): 43 s on 16 vCPUs (AMD EPYC).", "PBEsol+U single point with band energies, 3 runs (52 atoms, 60 k-points, spin-polarised): from 47 s (bands at 10 k-points) to 2.3 min (bands at 51 k-points) on 16 vCPUs (AMD EPYC), summing to 4.8 min.", "PBEsol+U DFPT permittivity and Born charges with their ground state (52 atoms, 24 k-points, further k-points of its own for the field's response, spin-polarised): 3.4 min on 16 vCPUs (AMD EPYC).", "phono3py and FourPhonon, phonon Boltzmann transport with three-phonon scattering and randomly sampled four-phonon processes, after a fit of force constants to given forces (26 atoms, 245 three-phonon q-points): 6.8 min on 16 vCPUs (AMD EPYC).", "Together these used 85 vCPU-hours."]}}